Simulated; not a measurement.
{"formula": "Ge5F12", "space_group": "P2_1/c", "property": "band gap", "method": {"name": "HSE06, without phonons or spin–orbit coupling, but for the values that name the coupling", "program": "dft"}, "notes": ["HSE06's band edges were sought on its k-mesh, at points where the ground state's bands lie at or near their edges, and where its own levels pointed to a narrower gap. So a place that symmetry doesn't fix is usually taken from those bands, and is only rough.", "Coordinates of k are in the reciprocal axes of the conventional cell."], "caution": "The crystal's structure or ground state is in some doubt; see the notes after the results.", "values": {"band_gap_eV": 5.83, "gap_type": "indirect", "valence_top_at": "near k = (0.39, 0, −0.52)", "conduction_bottom_at": "near k = (0.19, 0.4, −0.49)", "least_direct_gap_eV": 5.89, "least_direct_gap_at": "near k = (0.29, 0.37, −0.5)", "band_gap_with_spin_orbit_eV": 5.83}, "structure": {"cell": {"a": 8.447, "b": 7.688, "c": 7.903, "beta": 93.68}, "sites": [["Ge", "2a", 0, 0, 0], ["Ge", "4e", 0.2026, 0.0584, 0.6282], ["Ge", "4e", 0.3927, 0.6344, 0.6765], ["F", "4e", 0.0458, 0.1424, 0.1706], ["F", "4e", 0.1385, 0.6578, 0.5952], ["F", "4e", 0.1624, 0.0965, 0.8856], ["F", "4e", 0.3329, 0.567, 0.8811], ["F", "4e", 0.3473, 0.6247, 0.2324], ["F", "4e", 0.3717, 0.2045, 0.6664]], "relaxed_in": "r²SCAN", "starting_structure": "a calculated one from the Open Quantum Materials Database"}, "ground_state": {"method": "r²SCAN", "program": "dft", "energy_above_hull_meV_per_atom": 0, "band_gap_eV": 5.01, "magnetic_order": "none"}, "notes_on_the_results": {"notes": ["Spin–orbit coupling doesn't change the gap in r²SCAN on this structure, and so is taken not to change HSE06's.", "The remaining notes are on the crystal's structure and ground state.", "The crystal's relaxation moved far from the starting structure."], "on_the_method": {"known_error": "In our tests on ten ionic halides to which it gave 4 to 6 eV, HSE06 was 1.1 to 2.6 eV narrower than the measured band gap."}}, "run_times": {"this_property": ["HSE06 single point with band energies (34 atoms, 12 k-points, bands at 9 k-points): 90 s on 16 vCPUs (Intel Xeon).", "r²SCAN+SOC single point with band energies (34 atoms, 3×3×3 k-mesh, with a search for the band edges over many further k-points): 46 s on 16 vCPUs (Intel Xeon).", "Together these used 36 vCPU-minutes.", "Of these, the runs added for a study of the band edges with spin–orbit coupling (methods run: r²SCAN+SOC) used 12 vCPU-minutes.", "A calculation may also rest on runs that weren't added for it."]}}